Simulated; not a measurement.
{"series": "Permittivity and gap: perovskite BaTiO₃ with 2 M for Ti and 1 O vacancy in 8 formula units, in the lowest arrangement found, stress-free", "what_changes": "M", "about": "These values are gathered from the members' own records, and the series may have further members that aren't given here. A pair of members is compared in the methods that have both. The methods disagree on it if two put it in opposite orders, each by more than any stated margin, and it's otherwise too close to tell if one is within that margin. Signs are counted likewise. A percentage is null where the mean size is within the margin. Agreement between methods doesn't show that they're right.", "quantities": [{"quantity": "1000 over the mean static permittivity", "methods_and_checks": ["DFT in VASP at 0 K, in small ordered cells, from structures that the learned potential PET-MAD proposed. Each functional has its own relaxations. A ferroelectric cell's permittivity is that of one frozen domain. So a dopant or strain that makes it more polar can lower it here, and yet raise it at room temperature, by bringing the Curie point nearer. No such permittivity has a check against measurements. Of the checks against measurements that bear on such cells, r²SCAN+rVV10 passed 2 and missed 3, as the members' records say. It missed the check of changes with doping and alloying. A doped cell is one arrangement in one shape of cell, either of which can decide the sign of a change."], "agreement": {"margin": 0.5, "all methods": {"on_each_pair's_order": {"agree": 10, "disagree": 0}}}}, {"quantity": "the permittivity between fields of ±1 MV/cm along the most polarisable axis", "methods_and_checks": ["DFT in VASP at 0 K, in small ordered cells, from structures that the learned potential PET-MAD proposed. Each functional has its own relaxations. Of the checks against measurements that bear on such cells, r²SCAN+rVV10 passed none and missed 1, as the members' records say. A doped cell is one arrangement in one shape of cell, either of which can decide the sign of a change."], "agreement": {"margin": 3.0, "all methods": {"on_each_pair's_order": {"agree": 8, "disagree": 1, "too_close_to_tell": 1}}}}, {"quantity": "the gap, in eV", "methods_and_checks": ["DFT in VASP at 0 K, in small ordered cells, from structures that the learned potential PET-MAD proposed. Each functional has its own relaxations, but for the hybrids and any G₀W₀, which are on the r²SCAN+rVV10 structures. Of the checks against measurements that bear on such cells, HSE06 passed 1 and missed none, as the members' records say. A doped cell is one arrangement in one shape of cell, either of which can decide the sign of a change."], "agreement": {"margin": 0.02, "all methods": {"on_each_pair's_order": {"agree": 10, "disagree": 0}}}}]}